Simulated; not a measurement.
{"formula": "BaAg2GeSe3S", "space_group": "Cm", "property": "relaxed structure and formation energy", "method": {"name": "r²SCAN+rVV10", "program": "dft"}, "notes": ["A learned potential took the relaxation's first steps, and DFT finished it. No distortion of lower symmetry was looked for, except any that an order of spins or orbitals brings, so the crystal may be unstable against one.", "The hull is built from a list of measured and predicted phases of these elements, in the same method. Most of those were relaxed by a learned potential and then loosely by DFT, which in a few left the potential's cell as it was.", "In our tests the cohesive energies of 22 transition metals missed by 0.4 eV per atom on average, and a compound carries its elements' errors in proportion.", "A label such as Se1 counts that element's sites, in the structure's order.", "The formation energy is relative to fcc Ag, bcc Ba, diamond Ge, trigonal Se and orthorhombic S₈.", "Our list of phases has no other structure of this formula, so none was compared.", "r²SCAN+rVV10 puts Cu's and Ag's filled d levels too high, so such a compound's gap is typically 0.6 to 1.1 eV too narrow, and can close."], "caution": "Some of these results are doubtful; see the notes after them.", "structure": {"cell": {"a": 8.206, "b": 10.021, "c": 6.418, "beta": 129.36}, "sites": [["Ag", "4b", 0, 0.2429, 0], ["Ba", "2a", 0.4862, 0, 0.4913], ["Ge", "2a", 0.9934, 0, 0.5122], ["Se", "2a", 0.6395, 0, 0.115], ["Se", "4b", 0.1517, 0.1939, 0.5046], ["S", "2a", 0.0217, 0, 0.8799]], "relaxed_in": "r²SCAN+rVV10", "before_relaxation": {"source": "a calculated one from the Open Quantum Materials Database", "space_group": "Cm", "cell": {"a": 8.484, "b": 10.108, "c": 6.536, "beta": 129.89}, "sites": [["Ag", "4b", 0, 0.2433, 0], ["Ba", "2a", 0.4941, 0, 0.4951], ["Ge", "2a", 0.9999, 0, 0.5167], ["Se", "2a", 0.6465, 0, 0.121], ["Se", "4b", 0.1581, 0.193, 0.5054], ["S", "2a", 0.0304, 0, 0.8845]]}}, "values": {"formation_energy_eV_per_atom": -0.856, "energy_above_hull_meV_per_atom": 8, "cohesive_energy_eV_per_atom": 3.83, "band_gap_eV": 0.49, "gap_is_direct": false, "least_direct_gap_eV": 0.9, "density_g_per_cm3": 5.65, "volume_Å3_per_atom": 25.5, "magnetic_order": "none", "dimensions_of_bonding": 3, "is_polar": true, "nearest_neighbours_Å": {"Ge–S": 2.22, "Ge–Se": 2.35, "Ag–S": 2.59, "Ba–S": 3.31}, "neighbours": {"Ag": "1 S at 2.59 Å and 3 Se (1 at 2.67, 1 at 2.68 and 1 at 2.72 Å) [AgSSe₃, with angles of 93 to 151°]", "Ba": "2 S at 3.31 and 3.41 Å and 6 Se at 3.33 to 3.41 Å [BaS₂Se₆ triangular dodecahedron]", "Ge": "1 S at 2.22 Å and 3 Se (1 at 2.35 and 2 at 2.36 Å) [GeSSe₃ tetrahedron]", "Se1": "1 Ge at 2.35 Å, 2 Ag at 2.72 Å and 2 Ba at 3.35 and 3.36 Å", "Se2": "1 Ge at 2.36 Å, 2 Ag at 2.67 and 2.68 Å and 2 Ba at 3.33 and 3.41 Å", "S": "1 Ge at 2.22 Å, 2 Ag at 2.59 Å and 2 Ba at 3.31 and 3.41 Å"}, "shortest_distances_of_other_pairs_Å": {"Ag–Ge": 3.94, "Ag–Ba": 3.98}, "lowest_mixture_of_other_formulas": [{"formula": "BaAg2GeSe4", "space_group": "I222", "share_of_atoms": 0.75, "formation_energy_eV_per_atom": -0.84, "structure_is_from": "the Materials Project"}, {"formula": "BaAg2GeS4", "space_group": "I-42m", "share_of_atoms": 0.25, "formation_energy_eV_per_atom": -0.934, "structure_is_from": "the Materials Project"}], "energy_above_that_mixture_meV_per_atom": 8}, "notes_on_the_results": {"notes": ["With a gap as narrow as this crystal's, r²SCAN+rVV10 can put the wrong valley lowest, as it does in Ge.", "Through its 3 Se and 1 S, Ag shares edges with 4 Ba, and corners with 4 Ag (Ag–S/Se–Ag 136 to 142°) and 4 Ge. Through its 6 Se and 2 S, Ba shares edges with 8 Ag and 2 Ge, and corners with 8 Ba and 4 Ge. Through its 3 Se and 1 S, Ge shares edges with 2 Ba, and corners with 8 Ag and 4 Ba.", "No moments survive from a start with parallel spins.", "The band gap is indirect, from the zone-boundary point k = (1, 0, −0.5) to Γ. The least direct gap lies at the zone-boundary point k = (1, 0, −0.5). Here k is in the reciprocal axes of the conventional cell."], "on_the_method": {"known_error": "On compounds with a large volume per atom in our tests, it missed measured formation enthalpies by 0.06 eV per atom and volumes by 1.7% on average. Its competing phases and elements may have used any of our builds. Put on one zero, their energies agreed within 0.13 meV per atom in nine of ten, but about one magnetic run in fifty ended in another state."}}, "run_times": {"relaxation_and_ground_state": ["The learned potential PET-MAD, first guess at the structure, which DFT may not use (8 atoms): 12 s on 4 vCPUs (AMD EPYC).", "r²SCAN+rVV10 single point, 2 runs (8 atoms): 16 s (60 k-points, spin-polarised) and 24 s (192 k-points) on 4 vCPUs (AMD EPYC).", "r²SCAN+rVV10 relaxation (8 atoms, 90 k-points, 6 steps): 13 s on 16 vCPUs (AMD EPYC).", "r²SCAN+rVV10 single point with band energies (8 atoms, 5×5×5 k-mesh, bands at 200 k-points): 13 s on 16 vCPUs (AMD EPYC).", "r²SCAN+rVV10 single point with band energies (8 atoms, 5×5×5 k-mesh, bands at 29 k-points): 23 s on 4 vCPUs (AMD EPYC).", "Together these used 12 vCPU-minutes."]}}